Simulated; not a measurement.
{"formula": "La2Co2Ge", "space_group": "C2/c", "property": "relaxed structure and formation energy", "method": {"name": "r²SCAN", "program": "dft", "known_error": "On magnetic metals in our tests, it missed measured formation enthalpies by 0.08 eV per atom and volumes by 2% on average. Its competing phases and elements may have used any of our builds. Put on one zero, their energies agreed within 0.13 meV per atom in nine of ten, but about one magnetic run in fifty ended in another state."}, "notes": ["A learned potential took the relaxation's first steps, and DFT finished it. No distortion of lower symmetry was looked for, except any that an order of spins or orbitals brings, so the crystal may be unstable against one.", "The hull is built from a list of measured and predicted phases of these elements, in the same method. Most of those were relaxed by a learned potential and then loosely by DFT, which in a few left the potential's cell as it was.", "In our tests the cohesive energies of 22 transition metals missed by 0.4 eV per atom on average, and a compound carries its elements' errors in proportion.", "The states at the Fermi level are averaged over about 0.1 eV.", "The formation energy is relative to double hcp La, ferromagnetic fcc Co (lower in r²SCAN than its usual form) and diamond Ge.", "Our list of phases has no other structure of this formula, so none was compared.", "r²SCAN puts the magnetic metals Cr, Fe and Co too low in energy beside many of their compounds, so one that has been made can seem unstable, most of all where that element is among its competing phases. In our tests, the formation energies of CoSb, Co₂P, Zr₂Co, HfCo₂, FeGe, FeSi and Cr₃Si lay about 0.1 to 0.2 eV per atom above measured ones, but those of Pt's alloys with Cr or Fe (CrPt₃, FePt, FePt₃ and Fe₃Pt) lay about as far below.", "r²SCAN can give a metal moments that are too large, or that the real one lacks, and can choose the wrong order."], "structure": {"cell": {"a": 9.377, "b": 5.709, "c": 7.897, "beta": 103.97}, "sites": [["La", "8f", 0.1461, 0.1438, 0.147], ["Co", "8f", 0.1473, 0.3618, 0.4992], ["Ge", "4e", 0, 0.6288, 0.25]], "relaxed_in": "r²SCAN", "before_relaxation": {"source": "a calculated one from the Alexandria database", "space_group": "C2/c", "cell": {"a": 9.467, "b": 5.621, "c": 7.754, "beta": 104.18}, "sites": [["La", "8f", 0.1457, 0.1517, 0.147], ["Co", "8f", 0.1349, 0.366, 0.5002], ["Ge", "4e", 0, 0.6299, 0.25]]}}, "values": {"formation_energy_eV_per_atom": -0.276, "energy_above_hull_meV_per_atom": 198, "cohesive_energy_eV_per_atom": 4.51, "band_gap_eV": 0.0, "states_at_fermi_level_per_eV_per_atom": 0.64, "unenhanced_sommerfeld_coefficient_mJ_per_K2_per_mol_of_atoms": 1.51, "density_g_per_cm3": 7.58, "volume_Å3_per_atom": 20.51, "magnetic_order": "antiferromagnetic", "kind_of_order_is_decided_in_this_method": true, "net_moment_μB_per_formula_unit": 0.0, "dimensions_of_bonding": 3, "is_polar": false, "nearest_neighbours_Å": {"Co–Co": 2.31, "Co–Ge": 2.61, "La–Co": 2.96}, "neighbours": {"La": "6 Co at 2.96 to 3.11 Å, 4 Ge at 3.22 to 3.42 Å and 5 La at 3.51 to 3.61 Å", "Co": "1 Co at 2.31 Å, 2 Ge at 2.61 and 2.67 Å and 6 La at 2.96 to 3.11 Å", "Ge": "4 Co (2 at 2.61 and 2 at 2.67 Å) and 8 La at 3.22 to 3.42 Å"}, "lowest_mixture_of_other_formulas": [{"formula": "LaCo3", "space_group": "R-3m", "share_of_atoms": 0.533, "formation_energy_eV_per_atom": -0.036, "structure_is_from": "Alexandria"}, {"formula": "La4Ge3", "space_group": "I-43d", "share_of_atoms": 0.467, "formation_energy_eV_per_atom": -0.974, "structure_is_by_analogy": true}], "energy_above_that_mixture_meV_per_atom": 198}, "run_times": {"relaxation_and_ground_state": ["The learned potential PET-OMat, first guess at the structure, which DFT may not use (10 atoms): 9 s on 4 vCPUs (AMD EPYC).", "r²SCAN single point, 2 runs (10 atoms): 16 s (48 k-points, spin-polarised) and 20 s (245 k-points, light settings) on 4 vCPUs (AMD EPYC).", "r²SCAN single point, 17 runs (spin-polarised): from 14 s (10 atoms, 245 k-points, light settings) to 1.9 min (40 atoms, 60 k-points, light settings) on 16 vCPUs, summing to 10 min.", "r²SCAN relaxation, 4 runs (spin-polarised): from 35 s (10 atoms, 196 k-points, 7 steps) to 97 s (20 atoms, 96 k-points, 12 steps) on 16 vCPUs (AMD EPYC), summing to 4.5 min.", "r²SCAN single point with band energies (10 atoms, 486 k-points, bands at 538 k-points, spin-polarised): 87 s on 16 vCPUs (AMD EPYC).", "Together these used 4.3 vCPU-hours."]}}